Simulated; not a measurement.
{"formula": "Ba2In2Sn3", "space_group": "C2/m", "property": "Mössbauer parameters", "of": {"nucleus": "119Sn"}, "method": {"name": "r²SCAN", "program": "dft", "known_error": "In our tests its isomer shifts missed 27 measured ones by 0.12 mm/s on average, and its splittings were typically a quarter off, and too large for tin(II)."}, "notes": ["The parameters are for atoms at rest. Velocities are for the γ ray of 23.87 keV. The splitting has the sign of eQVzz, for the excited level's tabulated quadrupole moment Q of −132 mb (Stone, IAEA, INDC(NDS)-0833, 2021). A site's number counts its element's sites in the structure's order.", "The isomer shift is against CaSnO₃ or SnO₂, from the density at the nucleus by a straight line that is fitted to the measured shifts of 27 sites. How well it ranks similar crystals hasn't been tested.", "Spin–orbit coupling is left out, which can move the gradients at and beside In and Sn. In our tests it moved some heavy elements' by next to nothing, and Bi's in Bi₂Se₃ by over half.", "Where the asymmetry is near 1, the signs and Vzz's axis say little."], "values": {"sites": {"Sn1": {"isomer_shift_mm_per_s": 2.57, "quadrupole_splitting_mm_per_s": 2.22, "Vzz_1e21_V_per_m2": -24.2, "asymmetry": 0.82, "Vzz_axis": "at 70° to its shortest bond (to Sn)"}, "Sn2": {"isomer_shift_mm_per_s": 2.2, "quadrupole_splitting_mm_per_s": 0.8, "Vzz_1e21_V_per_m2": -9.41, "asymmetry": 0.43, "Vzz_axis": "along b"}}, "mean_isomer_shift_mm_per_s": 2.33}, "structure": {"cell": {"a": 12.438, "b": 4.879, "c": 7.944, "beta": 109.17}, "sites": [["Ba", "4i", 0.3604, 0, 0.2151], ["In", "4i", 0.3376, 0, 0.7388], ["Sn", "2a", 0, 0, 0], ["Sn", "4i", 0.0976, 0, 0.4325]], "relaxed_in": "r²SCAN", "starting_structure": "a calculated one from the Alexandria database"}, "ground_state": {"method": "r²SCAN", "program": "dft", "energy_above_hull_meV_per_atom": 77, "magnetic_order": "none"}, "notes_on_the_results": {"notes": ["By Löwdin's projections, Sn1's valence shell holds 1.55 s and 2.53 p electrons, of which the p orbital along the axis of Vzz holds 1.08 electrons, and the two across it 0.73 each on average; Sn2's valence shell holds 1.37 s and 2.64 p electrons, of which the p orbital along the axis of Vzz holds 0.96 electrons, and the two across it 0.84 each on average. These counts move charge from anions to cations, so they compare only between sites with like neighbours, and to about 0.03 electron. In our tests such counts followed large changes of a gradient, but not always those of about 10%. In a few test crystals an s electron was worth about +3.6 mm/s of shift, and a p electron −0.4."]}, "run_times": {"this_property": ["r²SCAN single point with electric field gradients, 2 runs (7 atoms): 17 s (864 k-points) and 30 s (1,944 k-points) on 16 vCPUs (AMD EPYC).", "r²SCAN single point (7 atoms, 450 k-points): 15 s on 16 vCPUs (AMD EPYC).", "Together these used 17 vCPU-minutes."]}}